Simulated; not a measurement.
{"formula": "MgZn3Se4", "space_group": "P-43m", "property": "a dopant's or impurity's charge states, levels and formation energy", "of": {"defect": "Ir on Zn's site"}, "series": ["Guests on Zn's site in MgZn3Se4 (P-43m)", "Ir on Zn's site in different crystals"], "results": {"r²SCAN": {"method": {"name": "r²SCAN supercell at one k-point, searched from several starting structures in PBEsol, corrected for its size, and set against HSE06's band edges, with the energies of the states that are stable or nearly so from a larger supercell of 96 atoms", "program": "VASP 6.6.1 for the supercells and the alignment of the band edges, and our DFT code for the host's permittivities, gap in HSE06 and competing phases, with our own scripts for the search, the relaxations and the size correction", "known_error": "As it's run here, against 33 measured levels of 4d and 5d metals on a site (21 in Si or Ge), this method was 0.18 eV off on average, or 14% of the gap (35% at worst), and mostly too high, where guessing mid-gap is 26% off. Any that it didn't find in the gap (5) count as at its edge. That passed our mark. The tests of the method as it's run here weren't blind: the calculation, and our rules for which values count, were refined after results on those cases had been seen, though nothing was fitted to them. Formation energies were checked only for 8 interstitial 3d metals in Si, and were 0.43 eV (16%) from measured ones on average, and mostly too low.", "formation_energies": "They are VASP's, all raised by 0.02 eV, which is our DFT code's difference from it on single points at a charge of 0, each with its own elements. That is because VASP's PAW files here are lighter."}, "values": {"host_band_gap_in_HSE06_eV": 2.64, "stable_charges": [2, 1, 0, -1], "transition_levels": [{"charges": "+2/+1", "above_valence_band_eV": 0.4, "below_conduction_band_eV": 2.24}, {"charges": "+1/0", "above_valence_band_eV": 0.92, "below_conduction_band_eV": 1.72}, {"charges": "0/-1", "above_valence_band_eV": 2.33, "below_conduction_band_eV": 0.31}], "formation_energy_with_fermi_level_at_valence_band_top_eV": {"+3": 1.36, "+2": 1.23, "+1": 1.63, "0": 2.54, "-1": 4.88, "-2": 7.55, "-3": 10.9}, "formation_energy_with_fermi_level_in_mid_gap_eV": 2.54, "growth_for_these_energies": {"favours_the_defect": "most", "chemical_potentials_from_elements_at_0_K_eV": {"Ir": 0.0, "Zn": -1.08}, "in_equilibrium_with": ["the phases into which the crystal would decompose, in its place", "elemental Ir", "solid IrSe₂ from the Materials Project", "solid ZnSe from the Materials Project"]}, "unpaired_electrons": {"+2": 1, "+1": 2, "0": 3, "-1": 2}, "capture_of_a_carrier": {"charge_before": 1, "captures": "electron", "zero_phonon_line_eV": 1.72, "relaxation_energy_eV": 0.36, "mean_phonon_energy_meV": 23, "huang_rhys_factor": 15.9, "classical_barrier_to_nonradiative_capture_eV": 1.29, "emission_peak_if_radiative_eV": 1.36, "emission_width_at_300_K_eV": 0.33}}, "bader_charges": {"method": "Bader's partition of r²SCAN's density in our DFT code, on VASP's structures and spins, in units of e. They are usually much smaller than formal charges.", "by_the_cell's_charge": {"+2": {"guest": 0.32, "atom_that_it_replaces": 0.84, "nearest_neighbours": [{"element": "Se", "count": 4, "mean_charge": -0.67, "in_the_perfect_crystal": -1.04}]}, "+1": {"guest": 0.3, "atom_that_it_replaces": 0.84, "nearest_neighbours": [{"element": "Se", "count": 4, "mean_charge": -0.78, "in_the_perfect_crystal": -1.04}]}, "0": {"guest": 0.26, "atom_that_it_replaces": 0.84, "nearest_neighbours": [{"element": "Se", "count": 4, "mean_charge": -0.89, "in_the_perfect_crystal": -1.04}]}, "−1": {"guest": -0.01, "atom_that_it_replaces": 0.84, "nearest_neighbours": [{"element": "Se", "count": 4, "mean_charge": -0.94, "in_the_perfect_crystal": -1.04}]}}}, "second_code": {"method": "Our DFT code repeated the stable states in r²SCAN as single points on VASP's structures and spins, with its own PAW files and its own energies of the elements. It then searched each for a lower electronic state, with the spin free and the atoms held. The structures, the band edges, any change in a larger supercell and any hydrogen-like estimate are taken from the first calculation, so those aren't checked.", "levels_above_valence_band": {"(+2/+1)": {"VASP_eV": 0.4, "dft_eV": 0.41, "difference_as_percent_of_the_gap": 0.3}, "(+1/0)": {"VASP_eV": 0.92, "dft_eV": 0.93, "difference_as_percent_of_the_gap": 0.4}, "(0/−1)": {"VASP_eV": 2.33, "dft_eV": 2.34, "difference_as_percent_of_the_gap": 0.2}}, "formation_energy_from_the_elements_in_mid_gap": {"VASP_eV": 3.61, "dft_eV": 3.62, "difference_as_percent": 0.5}, "search_by_charge": {"+2": "It found no state more than 0.05 eV lower.", "+1": "It found no state more than 0.05 eV lower.", "0": "It found no state more than 0.05 eV lower.", "−1": "It found no state more than 0.05 eV lower."}}}, "HSE06": {"method": {"name": "HSE06 supercell at one k-point, with the atoms relaxed from where r²SCAN left them after a search in PBEsol, and corrected for its size, with r²SCAN's changes of energy in a larger supercell of 96 atoms", "program": "Our DFT code, after the semilocal runs in VASP 6.6.1, with our own scripts for the search, the relaxations and the size correction", "known_error": "As it's run here, against 33 measured levels of 4d and 5d metals on a site (21 in Si or Ge), this method was 0.12 eV off on average, or 10% of the gap (32% at worst), and mostly too high, where guessing mid-gap is 26% off. Any that it didn't find in the gap (6) count as at its edge. That passed our mark. The tests of the method as it's run here weren't blind: the calculation, and our rules for which values count, were refined after results on those cases had been seen, though nothing was fitted to them."}, "values": {"host_band_gap_eV": 2.64, "stable_charges": [2, 1, 0, -1], "transition_levels": [{"charges": "+2/+1", "above_valence_band_eV": 0.26, "below_conduction_band_eV": 2.38}, {"charges": "+1/0", "above_valence_band_eV": 0.82, "below_conduction_band_eV": 1.81}, {"charges": "0/-1", "above_valence_band_eV": 2.33, "below_conduction_band_eV": 0.3}], "capture_of_a_carrier": {"charge_before": 1, "captures": "electron", "zero_phonon_line_eV": 1.81, "relaxation_energy_eV": 0.42, "mean_phonon_energy_meV": 24, "huang_rhys_factor": 17.6, "classical_barrier_to_nonradiative_capture_eV": 1.16, "emission_peak_if_radiative_eV": 1.4, "emission_width_at_300_K_eV": 0.36}}}, "DD-RSH-CAM": {"method": {"name": "DD-RSH-CAM supercell at one k-point, with the atoms relaxed from where r²SCAN left them after a search in PBEsol, and corrected for its size, with r²SCAN's changes of energy in a larger supercell of 96 atoms", "program": "Our DFT code, after the semilocal runs in VASP 6.6.1, with our own scripts for the search, the relaxations and the size correction", "known_error": "As it's run here, against 31 measured levels of 4d and 5d metals on a site (21 in Si or Ge), this method was 0.17 eV off on average, or 13% of the gap (32% at worst), and mostly too high, where guessing mid-gap is 25% off. Any that it didn't find in the gap (6) count as at its edge. That passed our mark. It gave no value for 2 more. The tests of the method as it's run here weren't blind: the calculation, and our rules for which values count, were refined after results on those cases had been seen, though nothing was fitted to them."}, "values": {"host_band_gap_eV": 3.37, "stable_charges": [2, 1, 0, -1], "transition_levels": [{"charges": "+2/+1", "above_valence_band_eV": 0.43, "below_conduction_band_eV": 2.95}, {"charges": "+1/0", "above_valence_band_eV": 0.95, "below_conduction_band_eV": 2.42}, {"charges": "0/-1", "above_valence_band_eV": 2.8, "below_conduction_band_eV": 0.58}], "capture_of_a_carrier": {"charge_before": 1, "captures": "electron", "zero_phonon_line_eV": 2.42, "relaxation_energy_eV": 0.47, "mean_phonon_energy_meV": 24, "huang_rhys_factor": 19.5, "classical_barrier_to_nonradiative_capture_eV": 2.0, "emission_peak_if_radiative_eV": 1.94, "emission_width_at_300_K_eV": 0.38}}}}, "agreement": "The functionals r²SCAN, HSE06 and DD-RSH-CAM agree that this defect can turn positive (a donor level) or negative (an acceptor level), and that it is stable at a charge of +2, +1, 0 and −1. A level counts here however deep it is, and needn't dope the crystal. Of the levels that can be compared, (+1/0) differs most: r²SCAN, HSE06 and DD-RSH-CAM put it 35%, 31% and 28% of the way up their gaps, and differ by 7% of the gap. These results aren't independent: the hybrids start from r²SCAN's structures and spins, or from each other's, and try no other charge, and r²SCAN takes HSE06's band edges.", "formation_energy_from_the_elements_in_mid_gap": {"about": "The guest comes from its element at 0 K, and any atom that it replaces returns to its own, so no compound limits their chemical potentials. The Fermi level is in the middle of HSE06's gap, and each method has its own lowest charge there. The elements have r²SCAN's structures and magnetic orders in each method, but for weak moments and moves worth under 0.05 eV, and any change that r²SCAN found in a larger supercell is added in each. Unless it's noted otherwise, the r²SCAN and rev-vdW-DF2 values are VASP's, shifted by our DFT code's difference from it on single points in r²SCAN. The HSE06 value comes from the same code and supercells as its levels, with no dispersion forces. The rev-vdW-DF2 value comes from single points in VASP on r²SCAN's structures and spins, at each charge within 0.5 eV of the lowest in r²SCAN. HSE06's and rev-vdW-DF2's formation energies haven't been checked against measurements. HSE06's value rests on elemental Ir, and a hybrid is poorly suited to a metal with partly filled d bands.", "r²SCAN": {"program": "VASP, shifted towards our DFT code", "charge": 0, "energy_eV": 3.62}, "HSE06": {"program": "our DFT code", "charge": 0, "energy_eV": 3.38, "by_charge_with_fermi_level_at_valence_band_top_eV": {"+2": 2.29, "+1": 2.55, "0": 3.38, "−1": 5.71}}, "rev-vdW-DF2": {"program": "VASP, shifted towards our DFT code", "charge": 0, "energy_eV": 3.88}, "agreement": {"on_the_sign": "they agree", "spread_eV": 0.5, "spread_as_percent_of_the_mean_size": 14}}, "explaining_quantities": {"about": "These are for the first supercell, and the charges that came out stable, except those whose energy is only an estimate. Each functional relaxes from the last one's structure, and stops once it's predicted to gain under 8 meV more (16 in r²SCAN, after its first step), so distances may be a few hundredths of an Å off its own minimum, or still the last one's. One k-point can split bonds that should be equal, by as much as 6% for a soft centre in a narrow gap, and so a splitting of that size doesn't show a real distortion. A guest's move off its site may be false too. Orbitals are Kohn–Sham ones at the supercell's one k-point, which misses the band edges, and count from that functional's own valence-band top with no correction for the cell's charge, so they aren't transition levels. The nearest atoms needn't all be bonded.", "host_band_edges_on_r²SCAN's_structure_with_the_mean_potentials_aligned": {"r²SCAN": {"valence_band_top_eV": 0.0, "conduction_band_bottom_eV": 2.12}, "HSE06": {"valence_band_top_eV": -0.35, "conduction_band_bottom_eV": 2.29}}, "host_static_permittivity_in_r²SCAN_principal_values": [8.8, 8.8, 8.8], "r²SCAN": {"moments_and_shares": "within VASP's atomic spheres", "nearest_atoms_of_the_replaced_atom_Å": {"Se": [2.46, 2.46, 2.47, 2.47]}, "by_charge": {"+2": {"nearest_atoms_Å": {"Se": [2.4, 2.4, 2.41, 2.41]}, "guest_off_its_site_Å": 0.01, "largest_move_of_a_host_atom_Å": 0.16, "the_cell's_moment_μB": 1, "moment_on_the_guest_μB": 0.54, "highest_filled_orbital": {"eV": 0.06, "percent_on_the_guest": 43}, "lowest_empty_orbital": {"eV": 0.57, "percent_on_the_guest": 50}}, "+1": {"nearest_atoms_Å": {"Se": [2.45, 2.45, 2.46, 2.46]}, "guest_off_its_site_Å": 0.02, "largest_move_of_a_host_atom_Å": 0.16, "the_cell's_moment_μB": 2, "moment_on_the_guest_μB": 1.15, "highest_filled_orbital": {"eV": 0.29, "percent_on_the_guest": 47}, "lowest_empty_orbital": {"eV": 0.85, "percent_on_the_guest": 53}}, "0": {"nearest_atoms_Å": {"Se": [2.51, 2.51, 2.51, 2.51]}, "guest_off_its_site_Å": 0.01, "largest_move_of_a_host_atom_Å": 0.05, "the_cell's_moment_μB": 3, "moment_on_the_guest_μB": 1.81, "highest_filled_orbital": {"eV": 0.6, "percent_on_the_guest": 51}, "lowest_empty_orbital": {"eV": 1.82, "percent_on_the_guest": 72}}, "-1": {"nearest_atoms_Å": {"Se": [2.46, 2.47, 2.58, 2.58]}, "guest_off_its_site_Å": 0.39, "largest_move_of_a_host_atom_Å": 0.24, "the_cell's_moment_μB": 2, "moment_on_the_guest_μB": 1.26, "highest_filled_orbital": {"eV": 1.59, "percent_on_the_guest": 73}, "lowest_empty_orbital": {"eV": 2.64, "percent_on_the_guest": 69}}}}, "HSE06": {"moments_and_shares": "Hirshfeld's and Voronoi's, in our DFT code", "nearest_atoms_of_the_replaced_atom_Å": {"Se": [2.46, 2.46, 2.47, 2.47]}, "by_charge": {"+2": {"nearest_atoms_Å": {"Se": [2.38, 2.38, 2.39, 2.39]}, "guest_off_its_site_Å": 0.02, "largest_move_of_a_host_atom_Å": 0.17, "the_cell's_moment_μB": 1, "moment_on_the_guest_μB": 0.56, "highest_filled_orbital": {"eV": -0.05, "percent_on_the_guest": 27}, "lowest_empty_orbital": {"eV": 1.15, "percent_on_the_guest": 38}}, "+1": {"nearest_atoms_Å": {"Se": [2.43, 2.43, 2.43, 2.43]}, "guest_off_its_site_Å": 0.02, "largest_move_of_a_host_atom_Å": 0.16, "the_cell's_moment_μB": 2, "moment_on_the_guest_μB": 1.21, "highest_filled_orbital": {"eV": 0.22, "percent_on_the_guest": 31}, "lowest_empty_orbital": {"eV": 1.48, "percent_on_the_guest": 41}}, "0": {"nearest_atoms_Å": {"Se": [2.47, 2.47, 2.47, 2.47]}, "guest_off_its_site_Å": 0.0, "largest_move_of_a_host_atom_Å": 0.02, "the_cell's_moment_μB": 3, "moment_on_the_guest_μB": 1.92, "highest_filled_orbital": {"eV": 0.57, "percent_on_the_guest": 35}, "lowest_empty_orbital": {"eV": 2.57, "percent_on_the_guest": 56}}, "-1": {"nearest_atoms_Å": {"Se": [2.43, 2.43, 2.55, 2.55]}, "guest_off_its_site_Å": 0.39, "largest_move_of_a_host_atom_Å": 0.21, "the_cell's_moment_μB": 2, "moment_on_the_guest_μB": 1.36, "highest_filled_orbital": {"eV": 1.5, "percent_on_the_guest": 55}, "lowest_empty_orbital": {"eV": 3.41, "percent_on_the_guest": 48}}}}, "DD-RSH-CAM": {"moments_and_shares": "Hirshfeld's and Voronoi's, in our DFT code", "nearest_atoms_of_the_replaced_atom_Å": {"Se": [2.47, 2.47, 2.47, 2.47]}, "by_charge": {"+2": {"nearest_atoms_Å": {"Se": [2.37, 2.37, 2.38, 2.38]}, "guest_off_its_site_Å": 0.03, "largest_move_of_a_host_atom_Å": 0.18, "the_cell's_moment_μB": 1, "moment_on_the_guest_μB": 0.62, "highest_filled_orbital": {"eV": -0.13, "percent_on_the_guest": 22}, "lowest_empty_orbital": {"eV": 1.65, "percent_on_the_guest": 37}}, "+1": {"nearest_atoms_Å": {"Se": [2.42, 2.43, 2.43, 2.43]}, "guest_off_its_site_Å": 0.01, "largest_move_of_a_host_atom_Å": 0.16, "the_cell's_moment_μB": 2, "moment_on_the_guest_μB": 1.31, "highest_filled_orbital": {"eV": 0.11, "percent_on_the_guest": 26}, "lowest_empty_orbital": {"eV": 1.95, "percent_on_the_guest": 39}}, "0": {"nearest_atoms_Å": {"Se": [2.48, 2.48, 2.48, 2.48]}, "guest_off_its_site_Å": 0.0, "largest_move_of_a_host_atom_Å": 0.02, "the_cell's_moment_μB": 3, "moment_on_the_guest_μB": 2.05, "highest_filled_orbital": {"eV": 0.42, "percent_on_the_guest": 29}, "lowest_empty_orbital": {"eV": 3.41, "percent_on_the_guest": 56}}, "-1": {"nearest_atoms_Å": {"Se": [2.44, 2.44, 2.56, 2.56]}, "guest_off_its_site_Å": 0.39, "largest_move_of_a_host_atom_Å": 0.21, "the_cell's_moment_μB": 2, "moment_on_the_guest_μB": 1.46, "highest_filled_orbital": {"eV": 1.54, "percent_on_the_guest": 54}, "lowest_empty_orbital": {"eV": 4.26, "percent_on_the_guest": 45}}}}}, "structure": {"host": {"relaxed_in": "r²SCAN", "relaxed_by": "our DFT code", "cell": {"a": 5.738}, "sites": [["Mg", "1a", 0, 0, 0], ["Zn", "3c", 0, 0.5, 0.5], ["Se", "4e", 0.2562, 0.2562, 0.2562]], "starting_structure": "an ordered model of a disordered alloy, made by putting other elements into a structure from the Materials Project or the Crystallography Open Database and relaxing it with the learned potential PET-OMat"}, "defect_in_r²SCAN": {"supercell_vectors_Å": [[-5.738, -5.738, 5.738], [-5.738, 5.738, 5.738], [-5.738, 0.0, -11.475]], "the_16_nearest_atoms_from_the_guest_by_charge_Å": {"+2": [["Se", 1.52, 1.32, 1.3], ["Se", -1.53, 1.33, -1.29], ["Se", -1.54, -1.28, 1.34], ["Se", 1.55, -1.29, -1.33], ["Mg", -0.05, -2.8, -2.81], ["Mg", 0.05, -2.8, 2.82], ["Mg", 0.0, 2.85, -2.84], ["Mg", 0.0, 2.85, 2.85], ["Zn", -2.96, -2.9, -0.09], ["Zn", 2.97, -2.9, 0.1], ["Zn", -2.96, -0.1, -2.92], ["Zn", 2.97, -0.1, 2.93], ["Zn", 2.97, 2.93, -0.1], ["Zn", -2.97, 2.94, 0.11], ["Zn", 2.98, 0.1, -2.93], ["Zn", -2.98, 0.1, 2.94]], "+1": [["Se", -1.53, 1.27, -1.43], ["Se", 1.53, 1.28, 1.43], ["Se", -1.52, -1.28, 1.43], ["Se", 1.53, -1.28, -1.44], ["Mg", 0.04, -2.82, 2.84], ["Mg", -0.03, -2.82, -2.84], ["Mg", 0.0, 2.81, -2.87], ["Mg", 0.0, 2.82, 2.87], ["Zn", -2.88, -2.83, -0.04], ["Zn", 2.89, -2.83, 0.04], ["Zn", -2.9, 2.82, 0.03], ["Zn", 2.91, 2.82, -0.04], ["Zn", 2.97, -0.08, 2.95], ["Zn", -2.96, -0.09, -2.97], ["Zn", -2.97, 0.05, 2.96], ["Zn", 2.97, 0.06, -2.97]], "0": [["Se", 1.51, 1.42, 1.42], ["Se", -1.51, 1.42, -1.41], ["Se", 1.51, -1.42, -1.42], ["Se", -1.51, -1.42, 1.42], ["Mg", -0.02, -2.86, -2.86], ["Mg", 0.02, -2.86, 2.86], ["Mg", 0.0, 2.87, -2.86], ["Mg", 0.0, 2.87, 2.87], ["Zn", -2.89, -0.01, -2.88], ["Zn", 2.89, -0.01, 2.88], ["Zn", 2.89, 2.88, -0.01], ["Zn", -2.89, 2.88, 0.01], ["Zn", 2.89, 0.0, -2.88], ["Zn", -2.89, 0.01, 2.88], ["Zn", 2.89, -2.88, 0.0], ["Zn", -2.89, -2.88, 0.0]], "-1": [["Se", 1.66, -1.0, -1.52], ["Se", -1.66, -0.99, 1.53], ["Se", -1.44, 1.69, -1.31], ["Se", 1.43, 1.69, 1.33], ["Mg", -0.02, -2.38, -2.79], ["Mg", 0.0, -2.38, 2.81], ["Zn", 2.91, -2.45, -0.02], ["Zn", -2.93, -2.45, 0.05], ["Zn", -2.87, 0.44, -2.82], ["Zn", 2.86, 0.44, 2.84], ["Zn", 2.99, 0.43, -2.94], ["Zn", -3.0, 0.43, 2.95], ["Mg", -0.04, 3.19, -2.79], ["Mg", 0.03, 3.19, 2.81], ["Zn", 2.84, 3.19, 0.02], ["Zn", -2.86, 3.19, 0.0]]}}}, "notes": {"on all the methods": ["Charges from +3 to −3 were calculated, in a supercell of 48 atoms whose images lie 9.9 Å apart. There, at one mean-value k-point, away from Γ, VASP relaxed 83 defect structures with PBEsol, and then, with r²SCAN, the best at each charge that the defect held. A relaxation stops, often at its first step in the second functional, once it is predicted to gain under 4 meV more in the first or 8 meV in the second (16 after its first step), and that gain is counted. One that runs out of steps may have up to 50 meV left. The size correction (after Kumagai and Oba) uses a static permittivity of 8.8. Of the structures in PBEsol, 40 began from random distortions, at charges of +3, +2, +1, 0, −1 and −2. Where PBEsol left other forms near the best there, the lowest few were relaxed in r²SCAN too. Last, nine in PBEsol began from the best structure of a nearby charge. That stage, with its finds carried to nearby charges, lowered the first supercell's own state by 0.36 eV at −2 and 0.42 eV at −3.", "Only the nearest neighbours are listed, so longer bonds may be left out.", "Every value leaves out spin–orbit coupling, which in r²SCAN narrows the host's gap by 0.12 eV (6%). It is strong in the 5d shell of Ir, so any level or spin that involves that shell is less sure.", "The host was relaxed with its symmetry kept. On a coarser k-mesh that both codes took, VASP's gap with the supercell's PAW files differs from our DFT code's in HSE06 by −0.017 eV (−0.7%), and in DD-RSH-CAM by −0.040 eV (−1.2%).", "DD-RSH-CAM's share of exact exchange comes from the electronic permittivity in r²SCAN, and wasn't made self-consistent. Fitted to the screening in the random-phase approximation on r²SCAN's bands, its inverse range is 1.21 Å⁻¹.", "The search can still miss a lower structure. In 91 settled defects of a random sample, twelve further random starting structures at each charge that they held lowered the least energy at some Fermi level by over 0.1 eV in 11, in r²SCAN's first supercell. The median of those falls was 0.4 eV (17% of the gap), and the largest 1.9 eV. Counting unstable charges too, 27 of 424 states fell by over 0.1 eV. This record's values include no such further random structures.", "At a charge of −2 and −3, the stage with random starts replaced the search's earlier state, for a gain of under 0.5 eV. That earlier state didn't go on to any larger supercell or hybrid, where it could be the lower. ", "To scale any error here, 0.1 eV is 3.8% of this crystal's gap in HSE06. The tests and other runs of ours that the methods' notes cite mostly used earlier builds of the programs."], "on r²SCAN": ["Aligned by the mean electrostatic potential, HSE06's valence-band top lies 0.35 eV below r²SCAN's, and its conduction-band bottom 0.17 eV above r²SCAN's, whose gap is 2.12 eV with the supercell's settings. Unless it is said below, a deep level stays put while those edges move, so its depth changes by that edge's shift.", "With r²SCAN, VASP also relaxed the states that are stable or nearly so in a larger supercell, of 96 atoms whose images lie 14.1 Å apart, and corrected them likewise. That changed their energies by −0.22 eV at +3, −0.11 eV at +2, −0.03 eV at +1, −0.03 eV at 0, +0.02 eV at −1 and +0.06 eV at −2. The results include those changes, while the structures and the relaxation that follows a capture are the first cell's. Any other charge takes the change of the nearest one that was repeated. Counting from the valence-band top, the first cell alone gave (+2/+1) at 0.32 eV; (+1/0) at 0.92 eV; (0/−1) at 2.28 eV; (−1/−2) at 2.63 eV.", "At a charge of +1, with two unpaired electrons and 74% of the atoms' spin on one Ir, it has 4 Se at 2.45 Å, where Zn had 4 Se at 2.46 Å. At a charge of 0, with three unpaired electrons and 77% of the atoms' spin on one Ir, it has 4 Se at 2.51 Å, where Zn had 4 Se at 2.46 Å. At a charge of +2, with one unpaired electron and 69% of the atoms' spin on one Ir, it has 4 Se at 2.41 Å, where Zn had 4 Se at 2.46 Å. At a charge of −1, with two unpaired electrons and 82% of the atoms' spin on one Ir, it has 4 Se at 2.46 to 2.58 Å, where Zn had 4 Se at 2.46 Å, and lies 0.4 Å off the site.", "At a charge of −3 it or the atoms near it can rearrange, but the best such structure that was found misses being stable by 0.74 eV where it comes nearest: it has 1 Zn at 2.44 Å, 4 Se at 2.44 to 2.82 Å and 1 Mg at 2.65 Å, where Zn had 4 Se at 2.46 Å, and lies 0.8 Å off the site, and one Zn atom has moved 1.3 Å towards the defect's site.", "These energies put the crystal 14 meV per atom above its competing phases of other formulas, which is within the functional's error, so it is taken as level with them, which narrows the chemical potentials' range or fixes them.", "At a charge of +1 the defect can capture an electron from the conduction-band bottom, which frees 1.72 eV. The atoms then move, by 3.9 amu^½ Å in mass-weighted distance, and give 0.36 eV to phonons, so the emission peaks at 1.36 eV. Of that relaxation, 0.10 eV is the correction for the cell's size, mostly for the ions' polarisation beyond it. The motion and its forces are only those within the cell. By the forces that set off that motion, the phonons' mean energy is 23 meV, and so the Huang–Rhys factor is 16. That makes the band 0.21 eV wide at half its height in the cold, and 0.33 eV at 300 K. The two states' parabolas cross 1.3 eV up, which is the classical barrier to capture without light. Any error in HSE06's gap passes into these energies. Stiff modes rule the phonons' mean energy, so the Huang–Rhys factor is a lower bound. This isn't the light of a transition within Ir's own d or f shells, which wasn't calculated. In our tests of an earlier version of this method in GaN, emission peaks were 0.15 to 0.9 eV too low, or 4 to 26% of its gap.", "Where Ir has a partly filled d or f shell, its levels are less sure, since r²SCAN misplaces such a shell.", "The size correction reaches 1.9 eV in the first supercell, so the energy at a charge of +3 is less sure. HSE06 often makes so wide a gap too narrow, by a few tenths of an eV or, in the widest, by over 2 eV, so levels may lie further from one edge or both than is given, and one just inside the true gap may be missed. The edges' error also passes into the formation energies of charged states, and of those with a shallow or localised carrier.", "The chemical potentials rest on energies at 0 K in r²SCAN, by our DFT code, of the elements, the host and any competing phases, each relaxed within its symmetry and searched for lower magnetic states in small cells. Those phases were picked from lists of known and predicted crystals by earlier calculations and learned potentials' estimates, so one may have been missed. Unmeasured cells that seem to be only the host with a little of the guest weren't counted."], "on HSE06": ["Our DFT code then relaxed the perfect cell and eight of the defect's structures in HSE06, on the same lattice. The perfect cell's atoms hardly moved. The valence-band top and the gap of 2.64 eV are HSE06's by our DFT code for the crystal's own cell, whose atoms were relaxed likewise, but on a k-mesh and with its symmetry kept. That hardly changed the gap.", "At each structure's end our DFT code searched for a lower electronic state, with the net spin free. The atoms were held in that search, so it can miss a state that is lower only once they have moved. For the states that count it found none more than 0.03 eV lower.", "With r²SCAN, VASP also relaxed the states that are stable or nearly so in a larger supercell, of 96 atoms whose images lie 14.1 Å apart, and corrected them likewise. That changed their energies by −0.22 eV at +3, −0.11 eV at +2, −0.03 eV at +1, −0.03 eV at 0, +0.02 eV at −1 and +0.06 eV at −2. HSE06 wasn't run in that cell, and its energies at those charges are given the same changes. Any other charge takes the change of the nearest one that was repeated.", "As the Fermi level rises through the gap, the defect's charge goes from +2 to +1, then 0, then −1. (+2/+1) lies 0.26 eV above the valence-band top and 2.38 eV below the conduction-band bottom. (+1/0) lies 0.82 eV above the valence-band top and 1.81 eV below the conduction-band bottom. (0/−1) lies 2.33 eV above the valence-band top and 0.30 eV below the conduction-band bottom.", "Counting from the valence-band top, the study from r²SCAN's energies, in the same gap, has (+2/+1) at 0.40 eV; (+1/0) at 0.92 eV; (0/−1) at 2.33 eV.", "At a charge of +1, with two unpaired electrons and 61% of the atoms' spin on one Ir, it has 4 Se at 2.43 Å, where Zn had 4 Se at 2.46 Å. At a charge of +2, with one unpaired electron and 56% of the atoms' spin on one Ir, it has 4 Se at 2.38 Å, where Zn had 4 Se at 2.46 Å. At a charge of 0, with three unpaired electrons and 64% of the atoms' spin on one Ir, it has 4 Se at 2.47 Å, where Zn had 4 Se at 2.46 Å. At a charge of −1, with two unpaired electrons and 68% of the atoms' spin on one Ir, it has 4 Se at 2.43 to 2.55 Å, where Zn had 4 Se at 2.46 Å, and lies 0.4 Å off the site.", "The defect's own relaxation in HSE06 gained 0.03 eV at +3, 0.02 eV at +2, 0.02 eV at +1, 0.01 eV at 0, 0.01 eV at −1, 0.02 eV at −2 and 0.02 eV at −3.", "At a charge of +1 the defect can capture an electron from the conduction-band bottom, which frees 1.81 eV. The atoms then move, by 4.1 amu^½ Å in mass-weighted distance, and give 0.42 eV to phonons, so the emission peaks at 1.40 eV. Of that relaxation, 0.11 eV is the correction for the cell's size, mostly for the ions' polarisation beyond it. The motion and its forces are only those within the cell. By the forces that set off that motion, the phonons' mean energy is 24 meV, and so the Huang–Rhys factor is 18. That makes the band 0.24 eV wide at half its height in the cold, and 0.36 eV at 300 K. The two states' parabolas cross 1.2 eV up, which is the classical barrier to capture without light. Any error in HSE06's gap passes into these energies. Stiff modes rule the phonons' mean energy, so the Huang–Rhys factor is a lower bound. This isn't the light of a transition within Ir's own d or f shells, which wasn't calculated. This hybrid's light, as it's calculated here, wasn't checked against measurement.", "Where Ir has a partly filled d or f shell, its levels are less sure, since its starting structures and spins come from semilocal functionals, and a hybrid too can misplace such a shell. That near the valence-band top, and at so high a charge, (+2/+1) may not lie in the gap at all, given the error of the correction for the cell's size.", "HSE06 often makes so wide a gap too narrow, by a few tenths of an eV or, in the widest, by over 2 eV, so levels may lie further from one edge or both than is given, and one just inside the true gap may be missed."], "on DD-RSH-CAM": ["Our DFT code then relaxed the perfect cell and eight of the defect's structures in DD-RSH-CAM, on the same lattice. The perfect cell's atoms moved by up to 0.02 Å, which gained 0.03 eV, and the defect's structures were given the same moves beforehand. The valence-band top and the gap of 3.37 eV are DD-RSH-CAM's by our DFT code for the crystal's own cell, whose atoms were relaxed likewise, but on a k-mesh and with its symmetry kept. That widened the gap by 0.01 eV. DD-RSH-CAM's share of exact exchange falls from 100% at short range to 17% at long range, which is the inverse of the crystal's electronic permittivity, and is half way between at 0.4 Å.", "At each structure's end our DFT code searched for a lower electronic state, with the net spin free. The atoms were held in that search, so it can miss a state that is lower only once they have moved. For the states that count it found none more than 0.03 eV lower.", "With r²SCAN, VASP also relaxed the states that are stable or nearly so in a larger supercell, of 96 atoms whose images lie 14.1 Å apart, and corrected them likewise. That changed their energies by −0.22 eV at +3, −0.11 eV at +2, −0.03 eV at +1, −0.03 eV at 0, +0.02 eV at −1 and +0.06 eV at −2. DD-RSH-CAM wasn't run in that cell, and its energies at those charges are given the same changes. Any other charge takes the change of the nearest one that was repeated.", "As the Fermi level rises through the gap, the defect's charge goes from +2 to +1, then 0, then −1. (+2/+1) lies 0.43 eV above the valence-band top and 2.95 eV below the conduction-band bottom. (+1/0) lies 0.95 eV above the valence-band top and 2.42 eV below the conduction-band bottom. (0/−1) lies 2.80 eV above the valence-band top and 0.58 eV below the conduction-band bottom.", "Counting from the valence-band top, the study from r²SCAN's energies, in HSE06's gap of 2.6 eV, has (+2/+1) at 0.40 eV; (+1/0) at 0.92 eV; (0/−1) at 2.33 eV. That puts (+2/+1) 2.24 eV, (+1/0) 1.72 eV and (0/−1) 0.31 eV below HSE06's conduction-band bottom.", "At a charge of +1, with two unpaired electrons and 66% of the atoms' spin on one Ir, it has 4 Se at 2.43 Å, where Zn had 4 Se at 2.47 Å. At a charge of +2, with one unpaired electron and 62% of the atoms' spin on one Ir, it has 4 Se at 2.38 Å, where Zn had 4 Se at 2.47 Å. At a charge of 0, with three unpaired electrons and 68% of the atoms' spin on one Ir, it has 4 Se at 2.48 Å, where Zn had 4 Se at 2.47 Å. At a charge of −1, with two unpaired electrons and 73% of the atoms' spin on one Ir, it has 4 Se at 2.44 to 2.56 Å, where Zn had 4 Se at 2.47 Å, and lies 0.4 Å off the site.", "At a charge of −3 it can rearrange, but the best such structure that was found misses being stable by 0.73 eV where it comes nearest: it has 4 Se at 2.42 to 2.82 Å, 1 Zn at 2.45 Å and 1 Mg at 2.61 Å, where Zn had 4 Se at 2.47 Å, and lies 0.8 Å off the site, and one Zn atom has moved 1.2 Å towards the defect's site.", "The defect's own relaxation in DD-RSH-CAM gained 0.06 eV at +3, 0.05 eV at +2, 0.03 eV at +1, 0.01 eV at 0, 0.01 eV at −1, 0.03 eV at −2 and 0.04 eV at −3.", "At a charge of +1 the defect can capture an electron from the conduction-band bottom, which frees 2.42 eV. The atoms then move, by 4.3 amu^½ Å in mass-weighted distance, and give 0.47 eV to phonons, so the emission peaks at 1.94 eV. Of that relaxation, 0.11 eV is the correction for the cell's size, mostly for the ions' polarisation beyond it. The motion and its forces are only those within the cell. By the forces that set off that motion, the phonons' mean energy is 24 meV, and so the Huang–Rhys factor is 19. That makes the band 0.25 eV wide at half its height in the cold, and 0.38 eV at 300 K. The two states' parabolas cross 2.0 eV up, which is the classical barrier to capture without light. Any error in DD-RSH-CAM's gap passes into these energies. Stiff modes rule the phonons' mean energy, so the Huang–Rhys factor is a lower bound. This isn't the light of a transition within Ir's own d or f shells, which wasn't calculated. This hybrid's light, as it's calculated here, wasn't checked against measurement.", "Where Ir has a partly filled d or f shell, its levels are less sure, since its starting structures and spins come from semilocal functionals, and a hybrid too can misplace such a shell."]}, "run_times": ["HSE06 single point, with a search for lower states, in our DFT code, 2 runs (48 atoms): 191 to 203 s each on 8 vCPUs (AMD EPYC, Intel Xeon).", "HSE06 relaxation, with a search for lower states, in our DFT code, 9 runs (48 atoms): 72 to 649 s each on 8 vCPUs (AMD EPYC, Intel Xeon).", "HSE06 band edges of the host in our DFT code, 2 runs (8 atoms): 8 to 10 s each on 16 vCPUs (AMD EPYC).", "HSE06 relaxation of the host's own cell in our DFT code (8 atoms): 14 s on 8 vCPUs (AMD EPYC).", "DD-RSH-CAM single point, with a search for lower states, in our DFT code, 2 runs (48 atoms): 267 to 989 s each on 8 vCPUs (AMD EPYC, Intel Xeon).", "DD-RSH-CAM relaxation, with a search for lower states, in our DFT code, 9 runs (48 atoms): 170 to 2,462 s each on 8 vCPUs (AMD EPYC, Intel Xeon).", "DD-RSH-CAM band edges of the host in our DFT code, 2 runs (8 atoms): 12 to 16 s each on 16 vCPUs (AMD EPYC).", "DD-RSH-CAM relaxation of the host's own cell in our DFT code (8 atoms): 32 s on 8 vCPUs (Intel Xeon).", "HSE06 single point of a reference in our DFT code, 2 runs (1 to 2 atoms): 16 to 24 s each on 8 vCPUs (AMD EPYC).", "r²SCAN single point, with a search for lower states, in our DFT code, 5 runs (48 atoms): 72 to 560 s each on 8 vCPUs (Intel Xeon).", "r²SCAN single point of a reference in our DFT code, 2 runs (1 to 2 atoms): 5 to 10 s each on 8 vCPUs (AMD EPYC)."]}